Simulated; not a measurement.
{"property": "capture of carriers at a defect's level", "host": "zinc-blende InP", "formula": "InP", "space_group": "F-43m", "defect": "Ta on a site of In", "symbol": "Ta_In", "level": "(+1/0)", "series": ["Capture at the levels of Ta_In in zinc-blende InP", "Capture at the (+1/0) level of Ta_In in zinc-blende InP, alone and with a neighbouring defect", "Capture at the (+1/0) level of defects on a site of In in zinc-blende InP", "Capture at the (+1/0) level of Ta on a cation's site, in several hosts"], "method": "Every value is calculated by DFT, and not measured, in our plane-wave PAW DFT code. Each is under its method's name: the screened hybrid HSE06; DD-r²SCAN, which is r²SCAN with a share of 1/ε∞ = 0.103 of unscreened exact exchange; the middle-range hybrid HISS; or plain r²SCAN, whose gap is too narrow. The cell has 216 sites, on r²SCAN's lattice, with one mean-value k-point and smooth cutoffs centred on 300 eV (HSE06 and HISS) and 360 eV (DD-r²SCAN and r²SCAN). Each charge's start came from a search of many sites, shapes and spins in r²SCAN and HSE06. HSE06 relaxed those starts. To find two states that a downhill path joins, one charge's structure is then given the other charge and relaxed. Each method relaxed both states at those spins, and followed each along the line through the minima, with closed shells kept unpolarised. Lower electronic states were searched for at both minima's structures, and not at the other points. The points take a looser SCF tolerance than the default, which moved a test's energy by under 0.2 meV. Where the carrier leaves its orbital on the defect, the difference of the two curves is extended as a straight line. Levels have Kumagai and Oba's correction (Phys. Rev. B 89, 195205), and count from that method's own band edges. The ions beyond the cell are added, as a second vibration that a point charge displaces, to the relaxation energies, Huang–Rhys factors, light, barriers and cross-sections. Cross-sections follow Alkauskas, Yan and Van de Walle (Phys. Rev. B 90, 075202), on each method's anharmonic curves. All take HSE06's electron–phonon coupling with the bands within 26 meV of the edge, uncorrected for the cell's charge, and a point charge's Sommerfeld factor at HSE06's harmonic mean mass. That analysis is by our own code. There is no spin–orbit coupling, dispersion term, vibrational entropy or narrowing of the gap by vibrations.", "lab_check": {"result": "This kind missed most of the marks that were set before it was compared with measurements. Only its levels passed. The figures are HSE06's, mostly for Si, Ge and GaN, and no gate oxide or silicon nitride was checked.", "levels": "Passed in HSE06 and DD-r²SCAN, and missed in the other two. 55 of 57 were found, and missed by 0.13 eV on average (10% of the gap), and by up to 0.67. DD-r²SCAN's missed by 0.13, HISS's by 0.18 and r²SCAN's by 0.28. Differences within a host missed by 0.14 eV, which is 90% of their mean size, though those over 0.2 eV had the right sign in 93% of pairs. The only three in oxides (Ga₂O₃ and ZnO) were all about 0.4 eV too shallow (34 to 71% of their depth). HSE06's gaps of GaN and AlN are 8% too narrow, and the other hybrids' 5 to 16% too wide. Oxides' gaps may be further off.", "relaxation_energies": "Missed. 20 were too large by 0.17 eV on average (53% of the measured mean), as an offset and not a factor, and the other hybrids' were larger still. In GaN about 0.07 eV of that comes from how the measured ones are defined. Changes within a host were good to 28%, and those over 0.1 eV had the right sign in 96% of pairs. Ten phonon energies were 37% too low, largely as they leave out the ions beyond the cell.", "light": "Missed. All 16 energies were too low, by 0.45 eV on average (17%; DD-r²SCAN's missed by 12% and HISS's by 11%) and by up to 1.3 in ZnO, though changes over 0.2 eV within a host all had the right sign. Ten widths in GaN were within 11% on average, but their order was unreliable.", "cross_sections": "Missed badly. 30 of 44 got a value. The 16 that release under three times their relaxation energy were off by a median factor of 10, and by up to 10⁵. The other 14 were off by a median factor of about 6,000, and by up to 10¹⁰ or more, nearly all too low, as were all 7 at attractive centres.", "barriers": "Missed. The cross-sections' own had a value for only 11, which missed by 0.02 eV on average, or as much as their size. Of the 16 classical barriers on the curves, 8 were under 0.1 eV, and the rest were 0.12 to 2.3 eV. So a high barrier or a small cross-section here doesn't show that the real capture is slow."}, "known_error": "A random sample, of 69 levels of 25 defects, was repeated in HSE06 in a cell about twice as large, at one k-point. In gaps over 2 eV the levels moved by 0.3% of the gap on average, the relaxation energies by 1.5% of their mean and the barriers by 5% of theirs. In narrower gaps those were 1.3%, 7% and 27%, the last mostly in a few cases. Cross-sections typically moved under twofold, but at worst by over 10⁵ (in Ge). By the later, fuller set of those repeats, about one in nine distances between the minima, and one in seven Huang–Rhys factors, moved by 10% or more. Searching 26 crossings in all coordinates changed their barriers by about 20% of their mean, and lowered 5 by over 0.1 eV. In a small cell, VASP's HSE06 repeated 172 sums of the two relaxation energies to 0.3% of their mean in the wider gaps, and to 0.5% in the narrower. In one more it ended in another electronic state, and was 55% higher. A barrier that rests on an extended curve is rough. Searching 47 defects again, with three times the random moves, found a state that was over 0.1 eV lower at 5 of their 154 stable charges (3%), all in oxides.", "definitions": "Q is the mass-weighted distance along the straight line from the higher charge's minimum (x = 0) to the lower's (x = 1). A charge's relaxation energy is its energy at the other's structure above its own minimum. Its phonon energy is from the cell's curvature along Q about that minimum, and its Huang–Rhys factor counts the phonons in its relaxation. A barrier on the curves is the least classical energy at which the two states meet, with the carrier at its band's edge. Tunnelling or a crossing off the line can make a real activation energy far lower, and a repulsive centre's field adds to it. Marcus's is (released − λ)²/4λ, for the mean relaxation energy λ, where the two are within twofold. A capture is inverted if it releases more than the final charge's relaxation energy. Light's energies are vertical ones, between the level and that band's edge. They're given where they lie in the gap and both charges keep the carrier on the defect, and don't show that it glows. A width is at half height, for a Gaussian. It takes one vibration along the line for all those in the cell, and so is narrower than they would give wherever soft and stiff ones both take part. A cross-section is for direct capture by many phonons alone, into one final structure, and is the coefficient over √(3kT/m), with the density-of-states mass. It leaves out capture through excited or hydrogen-like states, other vibrations, Auger capture and light, so a real one can be far larger. The carrier is taken to be in its band, though many oxides trap holes by themselves. A host's atom between the sites, with an empty site beside it, has sometimes just swung aside by about 1 Å, with its bonds whole. A small v is a vacancy.", "notes_with_values_in_HSE06_unless_they_name_another_method": ["Some of these results are doubtful; see the notes after them."], "band_gap_eV": {"HSE06": 1.35, "DD-r²SCAN": 1.48, "HISS": 1.73, "r²SCAN": 1.03}, "level_above_valence_band_eV": {"HSE06": 0.94, "DD-r²SCAN": 0.92, "HISS": 1.03, "r²SCAN": 0.72}, "distance_between_the_minima_u½Å": {"HSE06": 1.39, "DD-r²SCAN": 1.42, "HISS": 1.42, "r²SCAN": 1.36}, "longest_move_of_an_atom_Å": {"HSE06": 0.04, "DD-r²SCAN": 0.04, "HISS": 0.04, "r²SCAN": 0.04}, "part_of_each_relaxation_energy_from_ions_beyond_the_cell_eV": 0.03, "states": [{"charge": 1, "net_spin_μB": 1, "structure_in_HSE06": "One Ta lies on a 4-fold site of In, with 4 P at 2.44 Å.", "relaxation_energy_eV": {"HSE06": 0.12, "DD-r²SCAN": 0.13, "HISS": 0.14, "r²SCAN": 0.11}, "phonon_energy_meV": {"HSE06": 20, "DD-r²SCAN": 20, "HISS": 22, "r²SCAN": 19}, "Huang_Rhys_factor": {"HSE06": 5.4, "DD-r²SCAN": 5.5, "HISS": 6.1, "r²SCAN": 5.0}}, {"charge": 0, "net_spin_μB": 2, "structure_in_HSE06": "One Ta lies on a 4-fold site of In, with 4 P at 2.46 Å.", "relaxation_energy_eV": {"HSE06": 0.12, "DD-r²SCAN": 0.13, "HISS": 0.14, "r²SCAN": 0.11}, "phonon_energy_meV": {"HSE06": 21, "DD-r²SCAN": 21, "HISS": 22, "r²SCAN": 20}, "Huang_Rhys_factor": {"HSE06": 5.3, "DD-r²SCAN": 5.5, "HISS": 5.9, "r²SCAN": 4.9}}], "electron_capture": {"reaction": "Ta_In(+1) + e⁻ → Ta_In(0)", "centre": "attractive", "energy_released_eV": {"HSE06": 0.41, "DD-r²SCAN": 0.56, "HISS": 0.7, "r²SCAN": 0.31}, "barrier_on_the_curves_eV": {"HSE06": 0.17, "DD-r²SCAN": 0.4, "HISS": 0.56, "r²SCAN": 0.09}, "Marcus's_barrier_eV": {"HSE06": 0.17, "DD-r²SCAN": 0.37, "HISS": 0.53, "r²SCAN": 0.09}, "emitted_light_eV": {"HSE06": 0.29, "DD-r²SCAN": 0.43, "HISS": 0.55, "r²SCAN": 0.2}, "its_width_at_0_K_eV": {"HSE06": 0.13, "DD-r²SCAN": 0.13, "HISS": 0.14, "r²SCAN": 0.12}, "absorbed_light_that_frees_the_carrier_eV": {"HSE06": 0.53, "DD-r²SCAN": 0.69, "HISS": 0.84, "r²SCAN": 0.42}, "doubts_on_the_cross_section": "In HSE06 the capture releases over three times its relaxation energy, where one vibration gives far too little, and other routes usually take over. With the coupling at Ta_In(+1) instead, HSE06 gives 1.1e-17 cm². An attractive centre often captures much faster through its hydrogen-like states.", "direct_multiphonon_cross_section_at_300_K_cm²": {"HSE06": 2.4e-20, "DD-r²SCAN": 1.5e-22, "HISS": 3.5e-24, "r²SCAN": 1.7e-19}, "its_range_among_the_hybrids_in_decades": 3.8, "in_HSE06": {"coupling_eV_per_u½Å": 0.0001, "coupling_taken_at": "Ta_In(0)", "Sommerfeld_factor_at_300_K": 3.8, "coefficient_at_300_K_cm³_per_s": 1e-12, "cross_section_cm²": {"150 K": 7e-21, "450 K": 5.6e-20}, "its_activation_energy_near_300_K_eV": 0.05}}, "hole_capture": {"reaction": "Ta_In(0) + h⁺ → Ta_In(+1)", "centre": "neutral", "energy_released_eV": {"HSE06": 0.94, "DD-r²SCAN": 0.92, "HISS": 1.03, "r²SCAN": 0.72}, "barrier_rests_on_an_extended_curve_in": "HSE06, DD-r²SCAN, HISS and r²SCAN", "barrier_on_the_curves_eV": {"HSE06": 1.41, "DD-r²SCAN": 1.43, "HISS": 1.46, "r²SCAN": 0.94}, "Marcus's_barrier_eV": {"HSE06": 1.35, "DD-r²SCAN": 1.25, "HISS": 1.38, "r²SCAN": 0.82}, "emitted_light_eV": {"HSE06": 0.82, "DD-r²SCAN": 0.79, "HISS": 0.89, "r²SCAN": 0.61}, "its_width_at_0_K_eV": {"HSE06": 0.13, "DD-r²SCAN": 0.13, "HISS": 0.14, "r²SCAN": 0.12}, "absorbed_light_that_frees_the_carrier_eV": {"HSE06": 1.06, "DD-r²SCAN": 1.05, "HISS": 1.18, "r²SCAN": 0.83}, "doubts_on_the_cross_section": "In HSE06 the capture releases over three times its relaxation energy, where one vibration gives far too little, and other routes usually take over. The coupling along the line is very weak, as it is where symmetry forbids it, so other vibrations, or a band just past the edge, may carry the capture.", "direct_multiphonon_cross_section_at_300_K_cm²": {"HSE06": "under 1e-24", "DD-r²SCAN": "under 1e-24", "HISS": "under 1e-24", "r²SCAN": "under 1e-24"}, "in_HSE06": {"coupling_eV_per_u½Å": 0.0002, "coupling_taken_at": "Ta_In(+1)", "Sommerfeld_factor_at_300_K": 1.0}}, "agreement_between_methods": {"the_level_lies": {"in the gap's upper half": "HSE06, DD-r²SCAN, HISS and r²SCAN"}, "the_lower_barrier_on_the_curves_is": {"the electron's": "HSE06, DD-r²SCAN, HISS and r²SCAN"}, "the_electron's_capture_is": {"inverted": "HSE06, DD-r²SCAN, HISS and r²SCAN"}, "the_hole's_capture_is": {"inverted": "HSE06, DD-r²SCAN, HISS and r²SCAN"}, "range_of_λ_among_the_hybrids_as_percent_of_its_mean": 16}, "atoms_in_HSE06": {"orbital_that_takes_the_carrier": "By Löwdin's projections at x = 0.5 and one k-point, which can make like atoms differ, it has 64% on Ta1 (mostly d), and 2% on the half of the atoms that is furthest from the defect.", "bonds_and_near_distances_that_change_most_Å_from_+1_to_0": ["In4–P1 2.634 → 2.580", "In1–P4 2.633 → 2.579", "In3–P2 2.631 → 2.579", "In2–P3 2.631 → 2.579", "In7–P1 2.609 → 2.580", "In6–P1 2.609 → 2.580"], "columns": "atom | place at x = 0, in Å from the defect's middle | move to x = 1, in Å | moments at x = 0 and 1, in μB | Bader charges likewise", "nearest_atoms": ["Ta1 | 0.00 0.00 0.00 | 0.00 0.00 0.00 | 0.69 1.32 | 1.62 1.46", "P1 | -1.40 1.43 -1.40 | -0.03 0.00 -0.03 | 0.02 0.05 | -1.09 -1.08", "P2 | 1.40 -1.42 -1.40 | 0.02 0.01 -0.02 | 0.02 0.05 | -1.09 -1.08", "P3 | -1.40 -1.42 1.40 | -0.02 0.01 0.02 | 0.02 0.05 | -1.09 -1.08", "P4 | 1.40 1.43 1.40 | 0.02 -0.01 0.03 | 0.02 0.05 | -1.09 -1.08", "In1 | 2.95 -0.02 2.94 | 0.00 0.03 0.00 | 0.00 0.02 | 0.99 0.97", "In2 | -2.95 0.03 2.95 | 0.01 -0.03 -0.01 | 0.00 0.02 | 0.99 0.97", "In3 | 2.95 0.03 -2.95 | -0.01 -0.03 0.01 | 0.00 0.02 | 0.99 0.97", "In4 | -2.95 -0.03 -2.95 | 0.01 0.03 0.01 | 0.00 0.02 | 0.99 0.97", "In5 | 2.95 2.96 -0.03 | -0.01 -0.02 0.02 | 0.02 0.02 | 0.98 0.97", "In6 | -2.96 2.96 0.02 | 0.01 -0.02 -0.02 | 0.02 0.02 | 0.98 0.97", "In7 | 0.02 2.96 -2.96 | -0.02 -0.02 0.01 | 0.02 0.02 | 0.98 0.97"]}, "curves_in_HSE06": {"columns": "x | Q in u½Å | the cell's energy in eV above its own minimum, of Ta_In(+1) | of Ta_In(0). Brackets mark a point that the curve leaves out, as one charge's electrons are changing their state there or before it, and a dash one that wasn't obtained.", "points": ["-5.60 | -7.80 | 2.587 | (3.425)", "-4.04 | -5.62 | 1.387 | 2.167", "-2.59 | -3.60 | 0.588 | 1.141", "-1.22 | -1.70 | 0.135 | 0.453", "0.00 | 0.00 | 0.000 | 0.095", "0.25 | 0.35 | 0.006 | 0.054", "0.50 | 0.70 | 0.024 | 0.024", "0.75 | 1.04 | 0.054 | 0.006", "1.00 | 1.39 | 0.096 | 0.000", "2.20 | 3.06 | 0.478 | 0.147", "3.41 | 4.75 | (1.110) | 0.615", "4.58 | 6.39 | – | 1.416", "5.78 | 8.04 | – | 2.620"]}, "host_crystal": {"primitive_cell_Å": ["2.9534 -2.9534 0.0000", "-2.9534 0.0000 -2.9533", "2.9534 2.9534 0.0000"], "supercell_matrix": [[-3, -6, -3], [-3, 0, 3], [-3, 0, -3]], "nearest_image_Å": 17.7, "means_over_directions_in_r²SCAN": {"optical_permittivity": 9.74, "static_permittivity": 12.7, "mean_longitudinal_optical_phonon_meV": 42}, "masses_of_one_band_and_valley_in_HSE06": {"electron": {"density_of_states": 0.081, "harmonic_mean": 0.081}, "hole": {"density_of_states": 0.68, "harmonic_mean": 0.17}}}, "notes_on_the_results": {"notes_with_values_in_HSE06_unless_they_name_another_method": ["In this host bonds that should be equal can come out slightly unequal. "]}, "run_times": ["HSE06 relaxation and search for lower electronic states in our DFT code, 3 runs (216 atoms): 36 to 102 s each on one H100.", "HSE06 in our DFT code: both charges' relaxations, the points of both curves, and the searches for lower electronic states (216 atoms): 486 s on one H100.", "HSE06 relaxation of the perfect supercell, and band edges in the primitive cell, in our DFT code (216 atoms): 16 s on one H200.", "HSE06 electron–phonon couplings with the band edges in our DFT code (216 atoms): 326 s on one H100.", "DD-r²SCAN in our DFT code: both charges' relaxations, the points of both curves, and the searches for lower electronic states (216 atoms): 756 s on one H100.", "DD-r²SCAN relaxation of the perfect supercell, and band edges in the primitive cell, in our DFT code (216 atoms): 21 s on one H200.", "HISS in our DFT code: both charges' relaxations, the points of both curves, and the searches for lower electronic states (216 atoms): 560 s on one H100.", "HISS relaxation of the perfect supercell, and band edges in the primitive cell, in our DFT code (216 atoms): 27 s on one H200.", "r²SCAN in our DFT code: both charges' relaxations, the points of both curves, and the searches for lower electronic states (216 atoms): 4,665 s on 32 vCPUs (Intel Xeon).", "r²SCAN relaxation of the perfect supercell, and band edges in the primitive cell, in our DFT code (216 atoms): 27 s on 32 vCPUs (AMD EPYC)."]}